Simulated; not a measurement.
{"formula": "Sr5Ag3", "space_group": "I4/mcm", "property": "optical response and colour of a metal", "method": {"name": "r²SCAN", "program": "dft", "known_error": "In our tests on 21 metals, its reflectance near 633 nm missed the measured one by 4 percentage points in the median, but by 19 to 28 in copper, TiN and AuAl₂, and in an earlier test by 38 in VN."}, "notes": ["The spectrum is that of independent particles, without local fields or spin–orbit coupling. The free electrons' damping isn't calculated, but taken as 0.1 eV. The transitions between bands are smeared by 0.1 eV, and their lifetimes, which would smooth peaks and dips, are left out.", "A reflectance is a flat surface's at normal incidence, and the colour is that of its mirror reflection in daylight. They and ε are means over polarisations. The film is free-standing and has that mean ε, and the sunlight is AM1.5G. The sphere is far smaller than the wavelength, and a value for a range is a mean over photon energy.", "r²SCAN puts the filled d bands of Ag too high, so any transitions from them begin too low, in a true metal by some tenths of an eV.", "The lowest plasmon is taken as the first energy at which ε₁ rises through zero with an ε₂ under 2, or under 5 if that zero is sharp. The strongest peak of energy loss can lie far higher."], "values": {"unscreened_plasma_energy_of_free_electrons_eV": 2.41, "least_unscreened_plasma_energy_over_polarisations_eV": 2.27, "polarisation_of_plasmon_and_onset": "none, as they are those of the mean ε", "lowest_plasmon_eV": 4.46, "interband_onset_eV": null, "width_of_clear_window_above_plasmon_eV": 0.0, "reflectance_percent": {"450 nm": 57, "550 nm": 68, "633 nm": 70, "650 nm": 70}, "permittivity_at_633_nm": {"ε1": -9.4, "ε2": 7.8}, "interband_ε2": {"0.5 eV": 66, "0.75 eV": 53, "1 eV": 31, "1.25 eV": 21, "1.5 eV": 15, "2 eV": 7.4, "3 eV": 3.2, "5 eV": 2.2}, "plasmonic_quality_−ε1/ε2_at_633_nm": 1.2, "colour_CIELAB": {"L*": 86, "a*": -1, "b*": 9, "C*": 9}, "sunlight_absorbed_by_an_opaque_piece_percent": 31, "daylight_through_a_10_nm_film_percent": 52, "width_of_hyperbolic_range_eV": 0.0, "absorption_of_a_small_sphere_in_water_um2_per_um3": {"400 to 700 nm": 52, "700 to 1350 nm": 5.7}, "mean_interband_ε2_from_800_to_2500_nm": 35}, "structure": {"cell": {"a": 8.423, "c": 16.18}, "sites": [["Sr", "4c", 0, 0, 0], ["Sr", "16l", 0.1712, 0.6712, 0.1435], ["Ag", "4a", 0, 0, 0.25], ["Ag", "8h", 0.3808, 0.8808, 0]], "relaxed_in": "r²SCAN", "starting_structure": "a guess, made by putting other elements into another crystal's structure, and relaxing or resizing it with learned potentials"}, "ground_state": {"method": "r²SCAN", "program": "dft", "energy_above_hull_meV_per_atom": 4, "magnetic_order": "none"}, "notes_on_the_results": {"notes": ["The free electrons' plasma energy is 2.41 eV (2.5 across c and 2.3 along c). With the transitions between bands, the lowest plasmon lies at 4.46 eV, where the mean ε₁ rises through zero and ε₂, with the free electrons' part, is 1.5. By axis, the lowest plasmons are: 4.49 eV across c and 3.98 eV along c.", "Up to 8 eV, the mean ε₂ of the transitions between bands has a local peak of 3.1 at 5.7 eV. It is already over 1 at 0.3 eV, the lowest energy that is looked at, so no onset is given. It is over 1 at the plasmon, so no clear window, in which it would stay under 1, opens there.", "Between 0.5 and 5 eV, a small sphere of it in water absorbs with its most prominent peak at 3.23 eV, where its cross-section for each volume is 130 μm² per μm³ and ε is −3.0 + 2.0i for the polarisation that absorbs most. The sphere's plasmon needs ε₁ near −3.5 and a small ε₂.", "From 3.99 eV to 4.49 eV, ε₁ is negative for one polarisation and positive for another, and that is the widest of several such stretches. But to count as hyperbolic it has to be larger in size than ε₂ in both, and no such range is 0.05 eV wide. Within that stretch it comes nearest at 4.12 eV, where ε is −0.66 + 1.7i across c and 0.23 + 1.9i along c."]}, "run_times": {"this_property": ["r²SCAN single point with independent-particle optics (16 atoms, 5×5×5 k-mesh, 310 bands, k·p interpolation between the k-points): 4.5 min on 4 vCPUs (AMD EPYC)."]}}